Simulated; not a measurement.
{"formula": "V6PtGa5", "space_group": "Immm", "property": "magnetocrystalline anisotropy and orbital moments", "method": {"name": "r²SCAN with spin–orbit coupling, in the projected form, by second variation, summed by tetrahedra, without the spins' canting", "program": "dft", "known_error": "On 20 ferromagnetic metals in our tests, given their measured structures and orders, it had the measured easy direction for 16 and the anisotropy constant within a factor of two for 10, but another order can reverse its sign. r²SCAN has no unique form for spins that can tilt. On 60 random magnets with small cells, in the DFT code but with smearing, older PAW data and coarser k-meshes, the spin–orbit part in its multicollinear form, which we trust less, differed from the projected form's by a median of 21%, and had the other sign for 6."}, "notes": ["In the calculated order, spins are opposed in all of the V2–V2 pairs at 2.65 Å and in all of the V1–V2 pairs at 2.70 Å. An element's sites are numbered as they come in the structure. The real crystal's pattern can be another.", "The anisotropy is for 0 K, and includes the dipolar energy. We haven't tested the orbital moments against measurements.", "The remaining notes are on the crystal's structure and ground state.", "r²SCAN can give a metal moments that are too large, or that the real one lacks, and can choose the wrong order.", "r²SCAN's large moments on V made several metals' volumes over 5% too large in our tests."], "caution": "Some of these results are doubtful; see the notes after them.", "values": {"anisotropy_constant_MJ_per_m3": 0.092, "anisotropy_energy_meV_per_magnetic_atom": 0.016, "easy_axis": "a", "hard_axis": "b", "direction_is_clear_of_the_k_point_error": false, "orbital_moments_μB": {"spins along a": {"V1": -0.014, "V2": -0.01}, "spins along c": {"V1": -0.007, "V2": -0.014}}}, "structure": {"cell": {"a": 3.715, "b": 7.96, "c": 11.6}, "sites": [["V", "4g", 0, 0.2607, 0], ["V", "8l", 0, 0.2438, 0.3314], ["Pt", "2b", 0, 0.5, 0.5], ["Ga", "2c", 0.5, 0.5, 0], ["Ga", "4i", 0, 0, 0.1553], ["Ga", "4j", 0.5, 0, 0.3298]], "relaxed_in": "r²SCAN", "starting_structure": "a calculated one from the Alexandria database"}, "ground_state": {"method": "r²SCAN", "program": "dft", "energy_above_hull_meV_per_atom": 0, "magnetic_order": "antiferromagnetic"}, "notes_on_the_results": {"notes": ["Spin–orbit coupling is added to the collinear state by second variation. In r²SCAN the spin moments within atomic spheres are V1 ±1.61, V2 ±1.63 μB.", "The easiest direction comes out as a. Spins along c cost 0.0164 meV per magnetic atom more, and along b, the hardest, 0.0518. The barrier between the first two is K = 0.092 MJ/m³, to within about 0.063 from the k-points and how they are summed. K is too near its error, so which direction is easier isn't settled.", "In meV per magnetic atom, the energy along c less that along a is made of −0.0030 from spin–orbit coupling in second variation with smearing, +0.0174 from removing the smearing and +0.0021 from the dipolar fields between the atoms (without a sample's shape). Half the change in each element's spin–orbit energy is V −0.0024, Pt +0.0109, Ga −0.0053. That splits what two elements cause together equally between them, and would add up to the first part if second order were exact. Here the shares add up to +0.0033, which is far from it, so they are at best a rough guide to which element causes the anisotropy.", "Orbital moments are means over a site's atoms, projected on orthogonalised (Löwdin) atomic orbitals, in second variation, and positive where parallel to the atom's spin.", "The elements' parts nearly cancel, so second variation may be far off a self-consistent result.", "The dipolar part is summed over the spin density of the run without spin–orbit coupling. It leaves out each atom's field on itself, taking an atom to be all the points that lie nearest to it. With touching spheres as the atoms, it would be +0.0018 meV per magnetic atom, in place of +0.0021.", "In its projected form, r²SCAN sees the spin density only along the direction that is being tested, so a tilt of the spins away from that direction has no exchange field. Symmetry lets the spins cant when they lie along some of these directions. The projected form leaves out the energy of that canting, which can exceed the whole anisotropy, and reverse its sign.", "The finest k-mesh has 10,125 points. The directions' energies are summed on it by tetrahedra, which have no smearing but converge more slowly with the k-mesh. The density, the spin and orbital moments and the elements' shares have a Gaussian smearing of 0.1 eV. The PAW data and the cutoff, of 627 eV, are the defaults of the DFT code."]}, "run_times": {"this_property": ["r²SCAN single point (12 atoms, 375 k-points, spin-polarised): 2.6 min on 8 vCPUs (Intel Xeon).", "NumPy and SciPy, dipolar sum over the spin density: 13 s on 8 vCPUs (Intel Xeon).", "r²SCAN single point with force-theorem magnetic anisotropy, continued from the converged state, 2 runs (12 atoms, 375 k-points, spin-polarised): 21 min (3,000-point k-mesh for the non-self-consistent bands) and 44 min (10,125-point k-mesh for the non-self-consistent bands) on 8 vCPUs (Intel Xeon).", "Together these used 9.0 vCPU-hours."]}}